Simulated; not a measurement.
{"formula": "GeTa2O6", "space_group": "Cc", "property": "quasiparticle band gap", "method": {"name": "G₀W₀ from r²SCAN, without phonons or spin–orbit coupling, but for the values that name the coupling", "program": "dft", "known_error": "In our tests on 47 oxides of early transition metals, G₀W₀ from r²SCAN was nearly always too wide: by 0.3 eV on average against ten band gaps, and by 1.2 against 37 edges of absorption. With Ti, V or Cr that is probably partly because our basis is incomplete."}, "notes": ["For the gap with spin–orbit coupling, each band edge is moved as the coupling moves it in r²SCAN.", "Excitons absorb light below this gap: by some tens of meV in a covalent semiconductor, by up to several tenths of an eV in an oxide, and by 1 to 4 eV where molecular ions or separate groups, such as NO₂⁻ or VO₄³⁻, hold them.", "The DFT code gives the quasiparticle levels, and our own scripts extrapolate them in plane waves and k-points and interpolate them onto a denser mesh of k-points.", "Coordinates of k are in the reciprocal axes of the conventional cell."], "caution": "Some of these results are doubtful; see the notes after them.", "structure": {"cell": {"a": 16.9, "b": 4.856, "c": 5.547, "beta": 90.03}, "sites": [["Ge", "4a", 0, 0.1912, 0], ["Ta", "4a", 0.1637, 0.2474, 0.3718], ["Ta", "4a", 0.3268, 0.2544, 0.0341], ["O", "4a", 0.0618, 0.0775, 0.2991], ["O", "4a", 0.1348, 0.4578, 0.6354], ["O", "4a", 0.2103, 0.0627, 0.0495], ["O", "4a", 0.2738, 0.436, 0.3448], ["O", "4a", 0.3502, 0.044, 0.7607], ["O", "4a", 0.4235, 0.4244, 0.0804]], "relaxed_in": "r²SCAN", "starting_structure": "a guess, made by putting other elements into another crystal's structure, and relaxing or resizing it with learned potentials"}, "values": {"band_gap_eV": 4.03, "gap_type": "indirect, but nearly direct", "valence_top_at": "zone-boundary point k = (1, 0, 0)", "conduction_bottom_at": "Γ", "least_direct_gap_eV": 4.06, "least_direct_gap_at": "zone-boundary point k = (1, 0, 0)", "numerical_error_eV": 0.06, "quasiparticle_weight_at_valence_top": 0.78, "quasiparticle_weight_at_conduction_bottom": 0.8, "gap_between_the_same_states_in_r²SCAN_eV": 2.67, "gap_between_the_same_states_with_bare_exchange_eV": 10.6, "band_gap_with_spin_orbit_eV": 3.98, "gap_type_with_spin_orbit": "direct, or nearly so", "valence_top_with_spin_orbit_at": "near k = (1, 0.11, 0)", "conduction_bottom_with_spin_orbit_at": "near k = (1, 0.11, 0)", "least_direct_gap_with_spin_orbit_eV": 3.98}, "ground_state": {"method": "r²SCAN", "program": "dft", "energy_above_hull_meV_per_atom": 18, "band_gap_eV": 2.66, "band_gap_with_spin_orbit_eV": 2.61, "magnetic_order": "none"}, "notes_on_the_results": {"notes": ["Other k-points, in another valley or along a flat band, lie so near an edge in energy that whether the gap is direct is too close to tell. Taken at face value, the valence band is about as high at a point near k = (1, 0.2, 0) as at the zone-boundary point k = (1, 0, 0), and the conduction band is 0.01 eV higher at a point near k = (1, 0.22, −0.12) than at Γ.", "In r²SCAN the conduction-band bottom is at a point near k = (1, 0.22, −0.12), where G₀W₀'s band is too near its own bottom to tell which is lower.", "On 25 k-points, with the screening and the empty bands cut off at 100 eV, G₀W₀'s gap is an unconverged 3.92 eV. Extrapolating the mesh, from 15 and 25 points, changes that by −0.01 eV. Extrapolating the basis, by runs with harder PAW files and cutoffs of up to 260 eV on a coarser mesh, and by a remainder that is fitted to higher cutoffs in small cells, changes it by +0.11 eV. An edge lies between the mesh's points, where the correction is interpolated. The numerical error is about ±0.06 eV, mostly from the basis."]}, "run_times": {"this_property": ["G₀W₀@r²SCAN quasiparticle energies with their ground state, 3 runs (18 atoms): from 32 s (2×2×2 k-mesh, 593 bands, 100 eV screening cutoff) to 81 s (2×2×2 k-mesh, 660 bands, 105 eV screening cutoff) on 4 vCPUs (AMD EPYC), summing to 3.2 min.", "G₀W₀@r²SCAN quasiparticle energies with their ground state, 2 runs (18 atoms): 37 s (25 k-points, 593 bands, 100 eV screening cutoff) and 53 s (2×2×2 k-mesh, 1,199 bands, 165 eV screening cutoff) on 16 vCPUs (AMD EPYC).", "G₀W₀@r²SCAN quasiparticle energies with their ground state (18 atoms, 2×2×2 k-mesh, 2,271 bands, 260 eV screening cutoff): 3.5 min on 60 vCPUs (AMD EPYC).", "r²SCAN single point with band energies, 2 runs (18 atoms, 36 k-points): 13 s (bands at 11 k-points) and 14 s (bands at 5 k-points) on 4 vCPUs (AMD EPYC).", "r²SCAN+SOC single point with band energies (18 atoms, 36 k-points, with a search for the band edges over many further k-points): 35 s on 16 vCPUs (AMD EPYC).", "Together these used 4.3 vCPU-hours."]}}